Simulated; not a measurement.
{"formula": "V4Co5", "space_group": "I4/mmm", "property": "magnetic ground state among collinear orders", "method": {"name": "r²SCAN", "program": "dft", "known_error": "On metals of V to Ni other than oxides and halides in our tests, it told rightly whether a magnet has a net moment or is an antiferromagnet in 82 of 96, made strong magnets' net moments 14% too large on average, and gave moments to 13 of 22 that have no magnetic order. Its competing phases and elements may have used any of our builds. Put on one zero, their energies agreed within 0.13 meV per atom in nine of ten, but about one magnetic run in fifty ended in another state."}, "notes": ["The moments are spins alone, and a site's is that within a sphere whose radius is about 0.4 of its atom's shortest bond.", "A label such as Co1 counts that element's sites, in the structure's order.", "r²SCAN puts the magnetic metals Cr, Fe and Co too low in energy beside many of their compounds, so one that has been made can seem unstable, most of all where that element is among its competing phases.", "Plain r²SCAN's moments in the antiferromagnetic metals that we tested were about right where the measured ones are large, but 1 to 2 μB too high where those are about 2 μB or less. Plain r²SCAN also gives moments, small or large, to many metals that have no magnetic order."], "caution": "Some of these results are doubtful; see the notes after them.", "structure": {"cell": {"a": 7.528, "c": 3.691}, "sites": [["V", "8i", 0.3154, 0, 0], ["Co", "2a", 0, 0, 0], ["Co", "8h", 0.338, 0.338, 0]], "relaxed_in": "r²SCAN", "starting_structure": "a calculated one from the Open Quantum Materials Database"}, "values": {"magnetic_order": "antiferromagnetic", "kind_of_order_is_decided_in_this_method": true, "net_moment_μB_per_formula_unit": 0.0, "site_moments_μB": {"V": [0.43, -0.43], "Co1": [0.25, -0.25], "Co2": [1.25, -1.25]}, "list_of_orders": [{"order": "the ground state's order (spins opposed in none of the Co2–Co2 pairs at 2.44 Å and all at 2.63 Å)", "energy_meV_per_magnetic_atom": -21}, {"order": "parallel spins", "energy_meV_per_magnetic_atom": 0}, {"order": "spins opposed in half of the Co2–Co2 pairs at 2.44 Å and all at 2.63 Å", "energy_meV_per_magnetic_atom": 5.8}, {"order": "spins opposed in all of the Co2–Co2 pairs at 2.44 Å and all at 2.63 Å", "energy_meV_per_magnetic_atom": 27}]}, "ground_state": {"method": "r²SCAN", "program": "dft", "energy_above_hull_meV_per_atom": 117}, "notes_on_the_results": {"notes": ["By their coarse meshes of k-points, the list's energies can be several meV off.", "Spins are parallel out to 2.44 Å, and opposed in all of the Co2–Co2 pairs at 2.63 Å and in none at 3.45 Å. That leaves out the Co atoms with smaller moments. The spins form alternating (001) layers, 1.8 Å apart.", "This is the lowest state found from 19 collinear starts. The list's distances and energies, per magnetic atom, are from rougher runs with fewer k-points, on one structure close to the final one. With the two compared states relaxed and with the full k-points, this state lies 19.2 meV per magnetic atom below the state whose large Co spins are parallel. The list leaves out further states, from +30 up. The atoms that count as magnetic here are 4/5 of the Co."]}}